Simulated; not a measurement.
{"formula": "EuAuGe", "space_group": "Imm2", "property": "relaxed structure and formation energy", "method": {"name": "r²SCAN", "program": "our DFT code", "known_error": "On alloys and other crystals with few anions or none in our tests, it missed measured formation enthalpies by 0.05 eV per atom and volumes by 1.5% on average. Its competing phases and elements may have used one too. Put on one zero, their energies agreed within 0.13 meV per atom in nine of ten, but about one magnetic run in fifty ended in another state."}, "notes": ["A learned potential took the relaxation's first steps, and DFT finished it. No distortion of lower symmetry was looked for, except any that an order of spins or orbitals brings, so the crystal may be unstable against one.", "The values with spin–orbit coupling rest on a further run, with no atom moved and the spins started along c. All the others leave it out. In our tests on six compounds, our DFT code and VASP differed by 0.01 eV per atom on average in the coupling's effect on the formation energy.", "The hull is built from a list of measured and predicted phases of these elements, in the same method. Most of those were relaxed by a learned potential and then loosely by DFT, which in a few left the potential's cell as it was.", "In our tests the cohesive energies of 22 transition metals missed by 0.4 eV per atom on average, and a compound carries its elements' errors in proportion.", "The states at the Fermi level are averaged over about 0.1 eV.", "A label such as Eu1 counts that element's sites, in the structure's order.", "The formation energy is relative to distorted bcc Eu (antiferromagnetic in r²SCAN), fcc Au and diamond Ge.", "r²SCAN puts Eu's filled 4f levels too high, which narrows the gap of a compound of divalent Eu or closes it, and its volume can be 5% too small.", "r²SCAN can choose the wrong magnetic order in a metal."], "structure": {"cell": {"a": 4.59, "b": 7.388, "c": 7.875}, "sites": [["Eu", "2a", 0, 0, 0], ["Eu", "2b", 0, 0.5, 0.0732], ["Au", "4d", 0, 0.2177, 0.371], ["Ge", "4d", 0, 0.3116, 0.7026]], "relaxed_in": "r²SCAN", "before_relaxation": {"source": "a measured one from the Crystallography Open Database", "space_group": "Imm2", "cell": {"a": 4.601, "b": 7.371, "c": 7.881}, "sites": [["Eu", "2a", 0, 0, 0], ["Eu", "2b", 0, 0.5, 0.079], ["Au", "4d", 0, 0.2143, 0.3751], ["Ge", "4d", 0, 0.3124, 0.7062]]}}, "values": {"formation_energy_eV_per_atom": -0.811, "energy_above_hull_meV_per_atom": 0, "cohesive_energy_eV_per_atom": 3.97, "band_gap_eV": 0.0, "states_at_fermi_level_per_eV_per_atom": 0.45, "unenhanced_sommerfeld_coefficient_mJ_per_K2_per_mol_of_atoms": 1.07, "density_g_per_cm3": 10.49, "volume_Å3_per_atom": 22.25, "magnetic_order": "ferromagnetic", "kind_of_order_is_decided_in_this_method": true, "net_moment_μB_per_formula_unit": 7.08, "formation_energy_with_spin_orbit_eV_per_atom": -0.83, "band_gap_with_spin_orbit_eV": 0.0, "states_at_fermi_level_with_spin_orbit_per_eV_per_atom": 0.58, "dimensions_of_bonding": 3, "is_polar": true, "nearest_neighbours_Å": {"Au–Ge": 2.66, "Eu–Ge": 3.12, "Eu–Au": 3.14}, "neighbours": {"Eu1": "6 Ge (4 at 3.12 and 2 at 3.28 Å), 6 Au (4 at 3.26 and 2 at 3.34 Å) and 2 Eu at 3.74 Å", "Eu2": "6 Au (2 at 3.14 and 4 at 3.22 Å), 6 Ge (2 at 3.23 and 4 at 3.41 Å) and 2 Eu at 3.74 Å", "Au": "3 Ge (2 at 2.66 and 1 at 2.70 Å), 6 Eu at 3.14 to 3.34 Å and 1 Au at 3.22 Å", "Ge": "3 Au (2 at 2.66 and 1 at 2.70 Å), 1 Ge at 2.78 Å and 6 Eu at 3.12 to 3.41 Å"}, "lowest_mixture_of_other_formulas": [{"formula": "Eu4Au5Ge3", "space_group": "Cm", "share_of_atoms": 0.667, "formation_energy_eV_per_atom": -0.808, "structure_is_by_analogy": true}, {"formula": "Eu2AuGe3", "space_group": "Fmmm", "share_of_atoms": 0.333, "formation_energy_eV_per_atom": -0.748, "structure_is_from": "the Materials Project"}], "energy_above_that_mixture_meV_per_atom": -22}, "measured": ["Measured at an unlisted temperature: a = 4.601 Å, b = 7.371 Å and c = 7.881 Å (Pöttgen, Journal of Materials Chemistry, 1995; COD 7209383). The relaxed volume is 0.1% smaller. In the measured cell, the relaxed fractional coordinates put every atom within 0.03 Å of its measured place.", "The measured magnetic order is ferromagnetic, by magnetic susceptibility, at low temperature (Pöttgen, Journal of Materials Chemistry, 1995).", "The measured Curie temperature is 34 K, by magnetic susceptibility (Pöttgen, Journal of Materials Chemistry, 1995).", "A real order can be non-collinear, or repeat over a longer distance than any of the few arrangements that are calculated.", "Measured: volume 22.27 Å³/atom (diffraction)."], "notes_on_the_results": {"notes": ["Another structure of this formula, one built by analogy with a form of CaAuGe, in space group Pnma, lies 5 meV per atom below the crystal, which counts as a tie, and has nearly the same volume.", "The relaxed crystal is itself among the listed phases, one from the Materials Project, and the Materials Project or the COD lists a sample in its space group."]}, "run_times": {"relaxation_and_ground_state": ["Our DFT code, r²SCAN single point, 3 runs (6 atoms, spin-polarised): from 14 s (75 k-points) to 40 s (360 k-points, light settings) on 4 vCPUs (AMD EPYC), summing to 92 s.", "Our DFT code, r²SCAN single point, 14 runs (spin-polarised): from 18 s (6 atoms, 720 k-points) to 3.9 min (24 atoms, 256 k-points) on 16 vCPUs (AMD EPYC), summing to 11 min.", "Our DFT code, r²SCAN relaxation (6 atoms, 288 k-points, spin-polarised, 5 steps): 18 s on 16 vCPUs (AMD EPYC).", "Our DFT code, r²SCAN single point with band energies (6 atoms, 1,024 k-points, bands at 317 k-points, spin-polarised): 60 s on 16 vCPUs (AMD EPYC).", "Our DFT code, r²SCAN single point with density of states (6 atoms, 192 k-points, 1,536-point k-mesh for the density of states, spin-polarised): 20 s on 16 vCPUs (AMD EPYC).", "Our DFT code, r²SCAN+SOC single point with density of states (6 atoms, 192 k-points, 1,536-point k-mesh for the density of states): 3.4 min on 16 vCPUs (AMD EPYC).", "Together these used 4.5 vCPU-hours."]}}